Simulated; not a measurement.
{"material": "Cr(110) on Ga₂O₃(0001) (corundum structure)", "family": "metal films on oxides and halides", "design": {"metal": "Cr(110)", "substrate": "alpha-Ga2O3(0001)"}, "interface": "Cr(110) on Ga₂O₃(0001) (corundum structure)", "metal_structure": "bcc", "model": "A clean film on a clean face, at 0 K. It is strained to a common cell with at least six of its atoms to a layer, and never to a smaller one or a multiple of that, even where the two lattices match, so it usually meets the face at many different sites. The work of adhesion is the work to part them, or twice the metal's surface energy if that is less. The contact angle follows from it by the Young–Dupré equation.", "method": "r²SCAN+rVV10 with PAW at 450 eV, in our DFT code. The learned potential PET-MAD searched for the face's reconstruction and the film's placing, and DFT relaxed the lowest that it found, with the ceramic's lower half held and the film's outer layers rigid. There is no dipole correction. Each material's crystal and surface energy, and an insulator's band edges, were calculated once beforehand, and aren't among this design's timed runs.", "check_against_measurements": {"summary": "The work of adhesion was compared with published wetting, mostly read at second hand (Harding 1970, Ogino 1973, Li 1992, Gladkikh 2015, and others). Nearly all is of liquid drops, whose works were divided by 0.78, the median ratio of the liquids' measured tensions to the calculated surface energies. On 46 pairs, changes were 0.73 J/m² off, against 0.84 for predicting none, but changes of substrate alone were no better than predicting none, and Fe, Co and Ni on silica came out about 1 J/m² too low. So the least change is supported only for a change of metal. A single contact angle, fitted to all pairs, does better, at 0.60. Pairs that reacted in the laboratory were left out, though some are allowed here, such as Ti on MgO. The angle was not scored, and the height and the barrier are unchecked. Three pairs that were found later, on Y₂O₃ and BaTiO₃, were missed by 0.4 to 0.6 J/m², and leave those figures nearly as they are. Only 16 of the listed crystals were compared, so the rest are unchecked, as are films of Sb, Bi and compounds.", "properties": {"work of adhesion": {"bar": "missed, with an error in a change of 0.73 J/m² where at most 0.45 was allowed, and 73% of signs right where 80% were needed", "least_change_taken_as_resolved": "0.8 J/m²"}}, "failed": {"a work of adhesion's change between two substrates": "an error in a change of 0.68 J/m², against a bar of 0.45 and 0.60 for predicting no change"}}, "warnings": ["This method makes chromium far too magnetic, with 2.4 to 2.8 μB inside test films and a lattice constant of 2.945 Å in our DFT code, and 2.7 μB and 2.950 Å for the crystal in VASP, against a measured 0.62 μB and 2.884 Å (as quoted by Harris-Lee et al. 2021, arXiv:2103.02532). Held nonmagnetic, in cells of other strains, its surface energy was a quarter higher, and its work to part about 0.1 J/m² higher on three oxides and 1.0 higher on one nitride. So its values needn't be real chromium's.", "The pair was screened for reactions by a potential with no spin, which can miss this metal's."], "caution": "Some of these results are doubtful; see the notes after them.", "work_of_adhesion_J_per_m2": 1.84, "work_to_part_J_per_m2": 1.84, "work_to_part_before_sides_relax_J_per_m2": 2.99, "work_to_part_by_PET_MAD_J_per_m2": 1.58, "given_back_as_sides_relax_J_per_m2": {"film": 0.49, "ceramic": 0.65}, "contact_angle_degrees": 114, "metal_surface_energy_J_per_m2": 3.13, "ceramic_surface_energy_mean_of_both_faces_J_per_m2": 1.48, "first_layer_above_highest_ceramic_atom_angstrom": 1.9, "first_layer_to_nearest_ceramic_atom": {"Cr–Ga": {"least_angstrom": 2.45, "mean_angstrom": 2.71, "film_atoms": 14, "film_atoms_near_the_least": 10, "near_means_within_angstrom": 0.35}, "Cr–O": {"least_angstrom": 2.06, "mean_angstrom": 2.71, "film_atoms": 14, "film_atoms_near_the_least": 4, "near_means_within_angstrom": 0.35}}, "in_the_top_angstrom_of_a_cell_of_the_bare_face": "2 Ga and 3 O", "area_angstrom2": 85.7, "film_principal_strains": [0.0556, -0.0542], "angle_as_laid_between_film_shortest_in_plane_bond_and_face_shortest_repeat_degrees": 0.0, "k_mesh": [5, 2, 1], "electron_barrier_with_HSE06_edges_eV": 1.25, "ceramic_HSE06_gap_on_its_mesh_eV": 4.76, "barrier_range_over_the_middle_atoms_eV": 0.27, "barrier_definition": "The bulk's HSE06 conduction edge, lined up on the electrostatic potential at the slab's middle atoms, less the slab's r²SCAN+rVV10 Fermi level. The range is the span of those atoms' line-ups. That span is between single sites of a thin, relaxed slab, and isn't the mean's error. In 173 test designs the innermost atoms alone moved the mean by at most about 0.25 eV.", "bulk_HSE06_and_r2SCAN_edges_seconds_on_16_CPUs": 32, "structure_relaxed_by_PET_MAD": {"cell_angstrom": [[4.974, 0.0, 0.0], [0.0, 17.232, 0.0], [0.0, 0.0, 26.139]], "elements": ["Ga", "Ga", "Ga", "Ga", "O", "O", "O", "O", "O", "O", "O", "O", "O", "O", "O", "O", "Ga", "Ga", "Ga", "Ga", "Ga", "Ga", "Ga", "Ga", "O", "O", "O", "O", "O", "O", "O", "O", "O", "O", "O", "O", "Ga", "Ga", "Ga", "Ga", "Ga", "Ga", "Ga", "Ga", "O", "O", "O", "O", "O", "O", "O", "O", "O", "O", "O", "O", "Ga", "Ga", "Ga", "Ga", "Ga", "Ga", "Ga", "Ga", "O", "O", "O", "O", "O", "O", "O", "O", "O", "O", "O", "O", "Ga", "Ga", "Ga", "Ga", "Cr", "Cr", "Cr", "Cr", "Cr", "Cr", "Cr", "Cr", "Cr", "Cr", "Cr", "Cr", "Cr", "Cr", "Cr", "Cr", "Cr", "Cr", "Cr", "Cr", "Cr", "Cr", "Cr", "Cr", "Cr", "Cr", "Cr", "Cr", "Cr", "Cr", "Cr", "Cr", "Cr", "Cr", "Cr", "Cr", "Cr", "Cr", "Cr", "Cr", "Cr", "Cr", "Cr", "Cr", "Cr", "Cr", "Cr", "Cr", "Cr", "Cr", "Cr", "Cr", "Cr", "Cr", "Cr", "Cr"], "positions_angstrom": [[4.972, 2.869, 5.5], [2.485, 7.177, 5.5], [4.972, 11.486, 5.5], [2.485, 15.794, 5.5], [4.035, 1.371, 5.609], [1.548, 5.679, 5.609], [4.035, 9.987, 5.609], [1.548, 14.295, 5.609], [1.764, 2.808, 5.609], [4.252, 7.116, 5.609], [1.764, 11.424, 5.609], [4.252, 15.732, 5.609], [1.656, 0.123, 5.609], [4.143, 4.431, 5.609], [1.656, 8.739, 5.609], [4.143, 13.047, 5.609], [4.973, 17.23, 6.5], [2.485, 4.306, 6.5], [4.973, 8.614, 6.5], [2.485, 12.922, 6.5], [2.486, 1.434, 6.855], [4.973, 5.742, 6.855], [2.486, 10.05, 6.855], [4.973, 14.358, 6.855], [3.435, 0.001, 7.846], [0.948, 4.309, 7.846], [3.435, 8.617, 7.846], [0.948, 12.925, 7.846], [3.254, 2.973, 7.846], [0.767, 7.281, 7.846], [3.254, 11.589, 7.846], [0.767, 15.897, 7.846], [0.77, 1.33, 7.846], [3.257, 5.638, 7.846], [0.77, 9.946, 7.846], [3.257, 14.254, 7.846], [0.0, 2.872, 8.686], [2.487, 7.18, 8.686], [0.0, 11.488, 8.686], [2.487, 15.796, 8.686], [-0.004, 0.008, 9.233], [2.484, 4.282, 9.211], [0.017, 8.628, 9.245], [2.484, 12.931, 9.238], [1.52, 2.902, 10.148], [4.051, 7.172, 10.192], [1.531, 11.487, 10.113], [4.04, 15.82, 10.146], [4.183, 4.203, 10.083], [1.716, 8.475, 10.187], [4.207, 12.822, 10.135], [1.709, 17.137, 10.127], [4.199, 1.56, 10.119], [1.784, 5.871, 10.158], [4.226, 10.132, 10.149], [1.72, 14.469, 10.136], [2.471, 1.448, 11.064], [5.002, 5.71, 10.852], [2.498, 10.06, 11.044], [4.98, 14.366, 11.081], [4.96, 2.878, 11.447], [2.483, 7.146, 11.545], [4.984, 11.529, 11.442], [2.494, 15.816, 11.417], [0.919, 1.53, 12.396], [3.37, 5.817, 12.634], [1.004, 10.214, 12.407], [3.462, 14.497, 12.37], [3.137, 0.118, 12.371], [0.643, 4.525, 12.26], [3.19, 8.628, 12.409], [0.711, 13.0, 12.409], [3.335, 2.775, 12.35], [0.85, 7.118, 12.642], [3.32, 11.319, 12.342], [0.888, 15.643, 12.424], [4.931, 17.202, 12.783], [2.379, 4.229, 12.898], [4.952, 8.775, 12.843], [2.524, 12.947, 12.853], [4.977, 5.758, 14.074], [6.275, 3.123, 14.895], [8.432, 8.116, 14.754], [5.608, 12.958, 14.668], [7.055, 10.561, 14.562], [4.363, 15.366, 14.699], [7.956, 17.898, 14.626], [7.73, 5.714, 14.797], [3.879, 3.071, 14.761], [6.053, 7.833, 14.775], [8.284, 12.982, 15.085], [4.714, 10.549, 14.804], [6.53, 15.425, 14.661], [5.436, 18.074, 14.925], [6.766, 6.792, 16.631], [8.214, 4.374, 16.612], [5.346, 9.27, 16.588], [7.441, 14.251, 16.643], [3.96, 11.689, 16.662], [6.059, 16.682, 16.579], [4.591, 19.14, 16.682], [5.693, 4.368, 16.583], [7.138, 19.159, 16.654], [4.294, 6.826, 16.611], [6.41, 11.723, 16.612], [7.801, 9.268, 16.55], [5.01, 14.242, 16.652], [8.534, 16.685, 16.524], [4.989, 5.59, 18.557], [6.411, 3.129, 18.557], [8.542, 8.052, 18.557], [5.7, 12.976, 18.557], [7.121, 10.514, 18.557], [4.279, 15.437, 18.557], [7.832, 17.899, 18.557], [7.477, 5.59, 18.557], [3.923, 3.129, 18.557], [6.055, 8.052, 18.557], [8.187, 12.976, 18.557], [4.634, 10.514, 18.557], [6.766, 15.437, 18.557], [5.345, 17.899, 18.557], [6.766, 6.821, 20.639], [8.187, 4.36, 20.639], [5.345, 9.283, 20.639], [7.476, 14.206, 20.639], [3.923, 11.745, 20.639], [6.055, 16.668, 20.639], [4.634, 19.13, 20.639], [5.7, 4.36, 20.639], [7.121, 19.13, 20.639], [4.279, 6.821, 20.639], [6.411, 11.745, 20.639], [7.832, 9.283, 20.639], [4.989, 14.206, 20.639], [8.542, 16.668, 20.639]]}, "structure_relaxed_by_DFT": {"cell_angstrom": [[4.974, 0.0, 0.0], [0.0, 17.232, 0.0], [0.0, 0.0, 26.139]], "elements": ["Ga", "Ga", "Ga", "Ga", "O", "O", "O", "O", "O", "O", "O", "O", "O", "O", "O", "O", "Ga", "Ga", "Ga", "Ga", "Ga", "Ga", "Ga", "Ga", "O", "O", "O", "O", "O", "O", "O", "O", "O", "O", "O", "O", "Ga", "Ga", "Ga", "Ga", "Ga", "Ga", "Ga", "Ga", "O", "O", "O", "O", "O", "O", "O", "O", "O", "O", "O", "O", "Ga", "Ga", "Ga", "Ga", "Ga", "Ga", "Ga", "Ga", "O", "O", "O", "O", "O", "O", "O", "O", "O", "O", "O", "O", "Ga", "Ga", "Ga", "Ga", "Cr", "Cr", "Cr", "Cr", "Cr", "Cr", "Cr", "Cr", "Cr", "Cr", "Cr", "Cr", "Cr", "Cr", "Cr", "Cr", "Cr", "Cr", "Cr", "Cr", "Cr", "Cr", "Cr", "Cr", "Cr", "Cr", "Cr", "Cr", "Cr", "Cr", "Cr", "Cr", "Cr", "Cr", "Cr", "Cr", "Cr", "Cr", "Cr", "Cr", "Cr", "Cr", "Cr", "Cr", "Cr", "Cr", "Cr", "Cr", "Cr", "Cr", "Cr", "Cr", "Cr", "Cr", "Cr", "Cr"], "positions_angstrom": [[4.972, 2.869, 5.5], [2.485, 7.177, 5.5], [4.972, 11.486, 5.5], [2.485, 15.794, 5.5], [4.035, 1.371, 5.609], [1.548, 5.679, 5.609], [4.035, 9.987, 5.609], [1.548, 14.295, 5.609], [1.764, 2.808, 5.609], [4.252, 7.116, 5.609], [1.764, 11.424, 5.609], [4.252, 15.732, 5.609], [1.656, 0.123, 5.609], [4.143, 4.431, 5.609], [1.656, 8.739, 5.609], [4.143, 13.047, 5.609], [4.973, 17.23, 6.5], [2.485, 4.306, 6.5], [4.973, 8.614, 6.5], [2.485, 12.922, 6.5], [2.486, 1.434, 6.855], [4.973, 5.742, 6.855], [2.486, 10.05, 6.855], [4.973, 14.358, 6.855], [3.435, 0.001, 7.846], [0.948, 4.309, 7.846], [3.435, 8.617, 7.846], [0.948, 12.925, 7.846], [3.254, 2.973, 7.846], [0.767, 7.281, 7.846], [3.254, 11.589, 7.846], [0.767, 15.897, 7.846], [0.77, 1.33, 7.846], [3.257, 5.638, 7.846], [0.77, 9.946, 7.846], [3.257, 14.254, 7.846], [0.0, 2.872, 8.686], [2.487, 7.18, 8.686], [0.0, 11.488, 8.686], [2.487, 15.796, 8.686], [0.005, 0.005, 9.274], [2.482, 4.291, 9.24], [-0.001, 8.625, 9.255], [2.497, 12.919, 9.285], [1.525, 2.878, 10.096], [3.998, 7.178, 10.054], [1.533, 11.476, 10.131], [4.054, 15.803, 10.142], [4.209, 4.187, 10.057], [1.705, 8.506, 10.105], [4.222, 12.812, 10.141], [1.745, 17.106, 10.101], [4.178, 1.546, 10.088], [1.732, 5.856, 10.071], [4.224, 10.168, 10.11], [1.724, 14.451, 10.138], [2.479, 1.453, 11.069], [4.962, 5.749, 10.875], [2.496, 10.028, 11.037], [4.998, 14.35, 11.117], [4.959, 2.863, 11.423], [2.467, 7.158, 11.444], [4.978, 11.458, 11.47], [2.519, 15.822, 11.431], [0.927, 1.47, 12.245], [3.452, 5.758, 12.294], [0.964, 10.106, 12.457], [3.473, 14.472, 12.353], [3.191, 0.1, 12.422], [0.702, 4.427, 12.275], [3.207, 8.659, 12.27], [0.695, 12.94, 12.452], [3.328, 2.765, 12.351], [0.768, 7.012, 12.289], [3.287, 11.316, 12.357], [0.923, 15.626, 12.445], [5.015, 17.215, 12.892], [2.459, 4.287, 12.936], [4.927, 8.59, 12.95], [2.532, 12.961, 12.847], [4.974, 5.61, 13.806], [6.29, 3.125, 15.052], [8.49, 7.932, 15.056], [5.682, 12.926, 14.731], [7.125, 10.448, 14.313], [4.163, 15.355, 14.886], [7.844, 17.851, 14.547], [7.513, 5.516, 15.17], [3.831, 3.072, 14.917], [5.997, 7.89, 15.152], [8.148, 12.903, 15.215], [4.632, 10.415, 15.041], [6.62, 15.397, 14.739], [5.345, 17.906, 15.227], [6.719, 6.759, 17.155], [8.069, 4.267, 17.13], [5.268, 9.206, 17.093], [7.37, 14.145, 17.056], [3.86, 11.647, 17.088], [5.952, 16.57, 17.072], [4.526, 19.083, 17.1], [5.562, 4.326, 17.034], [7.045, 19.069, 17.074], [4.223, 6.728, 17.086], [6.338, 11.667, 17.03], [7.746, 9.226, 17.042], [4.914, 14.141, 17.041], [8.415, 16.592, 17.004], [4.896, 5.515, 19.164], [6.318, 3.053, 19.164], [8.45, 7.977, 19.164], [5.607, 12.9, 19.164], [7.028, 10.439, 19.164], [4.186, 15.362, 19.164], [7.739, 17.824, 19.164], [7.384, 5.515, 19.164], [3.83, 3.053, 19.164], [5.962, 7.977, 19.164], [8.094, 12.9, 19.164], [4.541, 10.439, 19.164], [6.673, 15.362, 19.164], [5.252, 17.824, 19.164], [6.673, 6.746, 21.247], [8.094, 4.284, 21.247], [5.252, 9.208, 21.247], [7.384, 14.131, 21.247], [3.83, 11.67, 21.247], [5.962, 16.593, 21.247], [4.541, 19.055, 21.247], [5.607, 4.284, 21.247], [7.028, 19.055, 21.247], [4.186, 6.746, 21.247], [6.318, 11.67, 21.247], [7.739, 9.208, 21.247], [4.896, 14.131, 21.247], [8.45, 16.593, 21.247]]}, "notes_on_the_results": {"warnings": ["The first layer has been pulled out of shape. For 1 of its 14 Cr, the nearest atom of the film's other layers is 3.52 Å away, against 2.52 Å as it was laid. Parting the film just behind that layer wasn't calculated.", "The ceramic's top, from which the height is taken, is at its highest Ga, and 0.51 Å above the bare face's. Of the atoms in its outer 1 Å, 4 of 8 Ga have risen by 0.41 to 0.51 Å and 3 of 12 O have risen by 0.11 to 0.12 Å. The rest have kept their heights within 0.1 Å."]}, "run_times": ["search of a film's placings with PET-MAD (136 atoms): 282 s on 16 vCPUs (AMD EPYC).", "r²SCAN+rVV10 relaxation of a slab in our DFT code (136 atoms): 1,438 s on 60 vCPUs (AMD EPYC).", "r²SCAN+rVV10 relaxation of a slab in our DFT code, 5 runs (56 to 80 atoms): 83 to 654 s each on 16 vCPUs (AMD EPYC, Intel Xeon).", "r²SCAN+rVV10 levels of a slab in our DFT code (136 atoms): 108 s on 60 vCPUs (AMD EPYC)."]}